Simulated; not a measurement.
{"formula": "CaAg2Sn2", "space_group": "C2/m", "property": "Mössbauer parameters", "of": {"nucleus": "119Sn"}, "method": {"name": "r²SCAN", "program": "dft", "known_error": "In our tests its isomer shifts missed 27 measured ones by 0.12 mm/s on average, and its splittings were typically a quarter off, and too large for tin(II)."}, "notes": ["The parameters are for atoms at rest. Velocities are for the γ ray of 23.87 keV. The splitting has the sign of eQVzz, for the excited level's tabulated quadrupole moment Q of −132 mb (Stone, IAEA, INDC(NDS)-0833, 2021).", "The isomer shift is against CaSnO₃ or SnO₂, from the density at the nucleus by a straight line that is fitted to the measured shifts of 27 sites. How well it ranks similar crystals hasn't been tested.", "Spin–orbit coupling is left out, which can move the gradients at and beside Sn. In our tests it moved some heavy elements' by next to nothing, and Bi's in Bi₂Se₃ by over half.", "The remaining notes are on the crystal's structure and ground state.", "r²SCAN puts grey tin, the reference for Sn, about 0.1 eV per atom too far below white tin, the metal (against the real difference in Mehl et al., arXiv:2010.07168). So a metal's formation energy can be about 0.1 eV too high for each Sn atom, as our fit to measured intermetallics also finds, with a wide scatter. That changes its energy above the hull only where elemental Sn is a competing phase."], "structure": {"cell": {"a": 12.749, "b": 4.525, "c": 4.531, "beta": 110.46}, "sites": [["Ca", "2a", 0, 0, 0], ["Ag", "4i", 0.2503, 0, 0.7569], ["Sn", "4i", 0.3843, 0, 0.3884]], "relaxed_in": "r²SCAN", "starting_structure": "a guess, made by putting other elements into another crystal's structure, and relaxing or resizing it with learned potentials"}, "values": {"sites": {"Sn": {"isomer_shift_mm_per_s": 1.88, "quadrupole_splitting_mm_per_s": -0.34, "Vzz_1e21_V_per_m2": 4.05, "asymmetry": 0.04, "Vzz_axis": "towards a neighbouring Sn"}}}, "ground_state": {"method": "r²SCAN", "program": "dft", "energy_above_hull_meV_per_atom": 40, "magnetic_order": "none"}, "notes_on_the_results": {"notes": ["By Löwdin's projections, Sn's valence shell holds 1.49 s and 3.26 p electrons, of which the p orbital along the axis of Vzz holds 0.96 electrons, and the two across it 1.15 each on average. These counts move charge from anions to cations, so they compare only between sites with like neighbours, and to about 0.03 electron. In our tests an imbalance of under 0.2 electron followed the gradient poorly. In a few test crystals an s electron was worth about +3.6 mm/s of shift, and a p electron −0.4.", "The remaining notes are on the crystal's structure and ground state.", "The crystal's structure is within 0.1 Å of space group I4/mmm."]}, "run_times": {"this_property": ["r²SCAN single point with electric field gradients, 2 runs (5 atoms): 16 s (1,600 k-points) and 23 s (3,600 k-points) on 16 vCPUs (Intel Xeon).", "r²SCAN single point (5 atoms, 880 k-points): 53 s on 4 vCPUs (Intel Xeon).", "Together these used 14 vCPU-minutes."]}}